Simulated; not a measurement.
{"formula": "TlNO2", "space_group": "P3_121", "property": "lattice thermal conductivity", "of": {"temperature_K": 300}, "method": {"name": "harmonic phonons by finite displacements in r²SCAN", "program": "Our DFT code for the forces and phonopy 4.13 for the interpolation, with our own scripts for the force constants and sums", "known_error": "In our tests of r²SCAN, 11 of 136 crystals with a measured structure had an imaginary mode, and in 7 crystals whose lowest mode was at 20i to 73i cm⁻¹, VASP's lay within 9 cm⁻¹ of it."}, "notes": ["The vibrations are calculated without spin–orbit coupling, which can shift them with such heavy atoms.", "The remaining notes are on the crystal's structure and ground state.", "The gap in r²SCAN is typically 20 to 30% too narrow, by our tests."], "structure": {"cell": {"a": 5.564, "c": 7.343}, "sites": [["Tl", "3a", 0.2953, 0, "1/3"], ["N", "3b", 0.3103, 0, "5/6"], ["O", "6c", 0.123, 0.4933, 0.0475]], "relaxed_in": "r²SCAN", "starting_structure": "a calculated one from the Materials Project"}, "values": {"conductivity_W_per_m_K": null}, "ground_state": {"method": "r²SCAN", "program": "our DFT code", "energy_above_hull_meV_per_atom": 143, "magnetic_order": "none"}, "notes_on_the_results": {"notes": ["No conductivity was calculated, since the Boltzmann equation needs every phonon to be real.", "There are imaginary modes at 3 of the 7 wavevectors that were calculated. The lowest calculated mode is 13i cm⁻¹ at K. It has 96% of its kinetic energy on Tl. Tl moves furthest. So the crystal would probably distort at 0 K, unless zero-point motion prevents it. Heat can make such a structure stable, which harmonic phonons can't show. The interpolation between the waves goes down to 46i cm⁻¹, which may be its own error."]}, "run_times": {"this_property": ["Our DFT code, r²SCAN single point, 4 runs (12 atoms): from 14 s (144 k-points) to 28 s (160 k-points) on 4 vCPUs (AMD EPYC), summing to 81 s.", "Our DFT code, r²SCAN single point, 108 runs: from 7 s (12 atoms, 144 k-points) to 47 s (60 atoms, 32 k-points) on 16 vCPUs (AMD EPYC), summing to 43 min.", "Our DFT code, r²SCAN DFPT permittivity and Born charges with their ground state (12 atoms, 100 k-points, further k-points of its own for the field's response): 16 s on 16 vCPUs (AMD EPYC).", "phonopy, phonon spectrum and thermal properties from given force constants (12 atoms): 4 s on 4 vCPUs (AMD EPYC).", "phonopy, phonon density of states from given force constants (12 atoms): 2 s on 4 vCPUs (AMD EPYC).", "Together these used 12 vCPU-hours."]}}